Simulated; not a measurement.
{"property": "migration barrier of a dopant or an impurity", "host": "C", "host_structure": "diamond-cubic", "guest": "Br", "defect": "interstitial Br", "charge": -1, "unpaired_electrons": 0, "choice_of_charge": "A rough first look in r²SCAN tried the charges +1 and −1. This one was taken as the lowest of those over part of the gap. It needn't be the stable one at a given Fermi level.", "definition": "The highest point of the lowest path that was found on which the guest can travel without end in at least one direction, counted from the defect's lowest form (a form is a relaxed local minimum), at a fixed charge and spin. As for diffusion in equilibrium, the path needn't pass through that form, though a guest that starts there has to get out of it first. The guest may take a host atom's site while that atom stays beside it (within 3.3 Å for the lowest form, unless the path has a lower one, and about 4.7 Å on the way, or 0.3 Å more in the larger cell). It leaves out the energy to form the defect, and any trapping at others.", "method": "Plane-wave PAW DFT in our DFT code, on the host's r²SCAN lattice, with the supercell fixed and all atoms free. Forms were relaxed from many starts and joined by climbing-image elastic bands, in r²SCAN at 420 eV, in 128 sites with one mean-value k-point. The search then went on from its low forms and hops in 432 sites with the Γ point. In all it took 160 relaxations and 176 bands in r²SCAN. r²SCAN's barrier is from single points on the deciding structures, at 520 eV with one mean-value k-point. HSE06's adds to each of those the change from r²SCAN to HSE06 in the 128-site cell, where both relaxed the forms and the bands. HSE06 had no search of its own. The barrier has no spin polarisation. Single points at 420 eV, with the searches' k-points, then tested the lowest form and the highest saddle against r²SCAN's triplet and, if that lay under 2.5 eV above, against a start with opposite spins. Warnings about magnetism can come from those. A charged cell has a uniform background, and no correction, which would nearly cancel in a barrier. There is no zero-point, thermal, spin–orbit or added dispersion term.", "known_errors": "Against measured barriers of interstitials, r²SCAN missed 13 in covalent semiconductors, mostly silicon, by 0.11 eV on average (at worst 0.75 too low); 5 of H, Li and He in TiO₂, SnO₂ and In₂O₃ by 0.42 eV on average (at worst 1.15 too low); and 10 loosely measured ones, most in nitrides, by 0.43 eV on average (at worst 1.15 too low). HSE06 did about as well. None was of a halogen or in HfO₂, ZrO₂ or Al₂O₃, and a measured barrier can include trapping or be along a harder direction. The search can miss a lower form or path. A second one, with other random starts and twice the effort, moved 3 of 97 barriers by over 0.1 eV. VASP, on the same structures, came within 0.02 eV of 18 r²SCAN barriers of closed-shell defects in hosts with a gap, on average, and 0.11 at worst.", "doubts": ["Some of these results are doubtful; see the notes after them."], "migration_barrier_eV": {"r2SCAN": 5.88, "HSE06": 5.75}, "r2SCAN_barrier_is_for_travel": "in all three dimensions", "directions": {"about": "These are r²SCAN's as relaxed, and those by extent count from form A. Directions and planes are in the conventional cell, and stand for their equivalents, which together may span more dimensions than one path does. All but the lowest had a lighter search, and so are upper bounds.", "r2SCAN_barriers_by_extent_of_travel_eV": {"in all three dimensions": 5.89}, "if_it_never_rests_on_a_host_site": {"r2SCAN_barrier_eV": 2.89, "from_a_form_whose_r2SCAN_energy_is_eV": 3.15, "which_is": "Br between the sites, with a displaced C atom 2.3 Å from it. Nearest to the guest are 5 C at 1.78 to 2.10 Å."}}, "path": {"about": "Structures and energies here are r²SCAN's as relaxed, before the final single points, and energies count from form A. A letter stands for all of a form's copies by symmetry, and a hop may be taken either way. Up to five of the lowest forms are listed, with those on the path. Other atoms than those named may lie well off their sites.", "forms": {"A": {"r2SCAN_energy_eV": 0.0, "is": "Br 0.4 Å from a site of C, with a displaced C atom 2.5 Å from it. Nearest to the guest are 5 C at 1.95 to 2.00 Å and 1 C at 2.35 Å."}, "B": {"r2SCAN_energy_eV": 2.18, "is": "Br 0.4 Å from a site of C, with a displaced C atom 2.4 Å from it. Nearest to the guest are 5 C at 1.85 to 2.00 Å."}, "C": {"r2SCAN_energy_eV": 2.19, "is": "Br 0.3 Å from a site of C, with a displaced C atom 1.9 Å from it. Nearest to the guest are 5 C at 1.89 to 1.92 Å."}, "D": {"r2SCAN_energy_eV": 2.53, "is": "Br 0.4 Å from a site of C, with a displaced C atom 1.8 Å from it. Nearest to the guest are 5 C at 1.79 to 2.00 Å."}, "E": {"r2SCAN_energy_eV": 2.88, "is": "Br 0.4 Å from a site of C, with a displaced C atom 1.8 Å from it. Nearest to the guest are 5 C at 1.77 to 2.05 Å."}, "F": {"r2SCAN_energy_eV": 3.15, "is": "Br between the sites, with a displaced C atom 2.3 Å from it. Nearest to the guest are 5 C at 1.78 to 2.10 Å."}, "G": {"r2SCAN_energy_eV": 3.58, "is": "Br 0.8 Å from a site of C. Nearest to the guest are 1 C at 1.57 Å and 2 C at 1.78 Å."}, "H": {"r2SCAN_energy_eV": 4.55, "is": "Br on a site of C, with a displaced C atom 2.1 Å from it. Nearest to the guest are 5 C at 1.86 to 2.20 Å."}, "I": {"r2SCAN_energy_eV": 4.85, "is": "Br on a site of C, with a displaced C atom 1.9 Å from it. Nearest to the guest are 5 C at 1.80 to 1.96 Å."}, "J": {"r2SCAN_energy_eV": 4.92, "is": "Br on a site of C, with a displaced C atom 1.6 Å from it. Nearest to the guest are 1 C at 1.62 Å and 4 C at 1.86 to 1.94 Å."}, "K": {"r2SCAN_energy_eV": 5.23, "is": "Br 0.5 Å from a site of C, with a displaced C atom 2.2 Å from it. Nearest to the guest are 4 C at 1.73 to 1.85 Å."}}, "hops": [{"hop": 1, "between": ["B", "A"], "largest_moves": "C by 1.0 Å", "r2SCAN_energies_along_it_eV": [2.18, 2.18, 3.07, 1.06, 0.0]}, {"hop": 2, "between": ["E", "B"], "largest_moves": "C by 0.6 Å and C by 0.5 Å", "r2SCAN_energies_along_it_eV": [2.88, 3.33, 2.96, 2.36, 2.18]}, {"hop": 3, "between": ["H", "E"], "largest_moves": "Br by 0.6 Å", "r2SCAN_energies_along_it_eV": [4.55, 4.81, 4.93, 3.36, 2.88]}, {"hop": 4, "between": ["I", "H"], "largest_moves": "C by 0.5 Å", "r2SCAN_energies_along_it_eV": [4.85, 5.04, 4.89, 4.63, 4.55]}, {"hop": 5, "between": ["I", "J"], "largest_moves": "C by 0.6 Å and C by 0.5 Å", "r2SCAN_energies_along_it_eV": [4.85, 5.09, 5.73, 5.18, 4.92]}, {"hop": 6, "between": ["J", "K"], "largest_moves": "C by 1.0 Å and Br by 0.6 Å", "r2SCAN_energies_along_it_eV": [4.92, 5.07, 5.68, 5.89, 5.23], "is_the_highest": true}, {"hop": 7, "between": ["K", "F"], "largest_moves": "C by 0.9 Å and Br by 0.8 Å", "r2SCAN_energies_along_it_eV": [5.23, 5.71, 4.83, 4.67, 3.15]}, {"hop": 8, "between": ["G", "F"], "largest_moves": "C by 0.8 Å, C by 0.7 Å and Br by 0.7 Å", "r2SCAN_energies_along_it_eV": [3.58, 4.31, 5.32, 4.49, 3.15]}, {"hop": 9, "between": ["E", "E"], "largest_moves": "C by 0.8 Å and C by 0.7 Å", "r2SCAN_energies_along_it_eV": [2.88, 4.14, 4.73, 4.12, 2.88]}], "a_sequence_of_hops_that_repeats": [1, 2, 3, 4, 5, 6, 7, 8, 8, 7, 6, 5, 4, 3, 9, 2, 1], "at_the_highest_saddle": "Nearest to the guest are 4 C at 1.68 to 1.84 Å."}, "r2SCAN_as_relaxed_by_sites_in_the_supercell_eV": {"128": 5.53, "432": 5.89, "128, for the larger cell's form and saddle": 5.53}, "structures": {"about": "The cells are the host's r²SCAN ones. The atoms are those within 4.5 Å of the guest, in Å from it, as r²SCAN relaxed them. The saddle needn't lie beside the lowest form.", "space_group": "Fd-3m (227)", "conventional_cell_ang": [[3.56, 0.0, 0.0], [0.0, 3.56, 0.0], [0.0, 0.0, 3.56]], "supercell_ang": [[0.0, 10.68, 10.68], [10.68, 0.0, 10.68], [10.68, 10.68, 0.0]], "lowest_form": ["Br 0.00 0.00 0.00", "C 0.78 -1.26 -1.26", "C -1.24 0.78 -1.30", "C -1.24 -1.30 0.78", "C 1.35 1.33 -0.65", "C 1.35 -0.65 1.33", "C -0.34 1.64 1.64", "C 1.85 1.49 0.58", "C 1.85 0.58 1.49", "C -2.03 1.57 -0.26", "C -2.03 -0.26 1.57", "C -0.29 1.58 -2.13", "C -0.29 -2.13 1.58", "C 1.59 -0.32 -2.14", "C 1.59 -2.14 -0.32", "C -1.13 0.67 2.45", "C -1.13 2.45 0.67", "C 0.61 2.43 -1.25", "C 0.61 -1.25 2.43", "C 2.45 0.57 -1.28", "C 2.45 -1.28 0.57", "C -2.03 -0.23 -2.05", "C -2.03 -2.05 -0.23", "C -0.22 -2.05 -2.05", "C -2.89 0.64 0.64", "C 0.66 0.63 -2.97", "C 0.66 -2.97 0.63", "C -2.89 -1.13 -1.13", "C -0.21 3.30 -0.25", "C -0.21 -0.25 3.30", "C -1.12 -1.13 -2.92", "C -1.12 -2.92 -1.13", "C 3.32 -0.25 -0.25", "C 0.65 2.48 2.48", "C 2.63 2.58 0.88", "C 2.63 0.88 2.58", "C -3.78 -0.24 -0.24", "C -0.23 -0.25 -3.83", "C -0.23 -3.83 -0.25", "C -2.91 2.45 -1.13", "C -2.91 -1.13 2.45", "C -1.14 2.46 -2.98", "C -1.14 -2.98 2.46", "C 2.47 -1.17 -2.98", "C 2.47 -2.98 -1.18", "C 1.59 1.63 3.40", "C 1.59 3.40 1.63", "C -2.92 0.65 -2.94", "C -2.92 -2.94 0.65", "C -2.02 1.53 3.34", "C -2.02 3.34 1.53", "C 1.55 3.33 -2.05", "C 1.55 -2.05 3.33", "C 0.67 -2.94 -2.94", "C 3.35 1.52 -2.06", "C 3.35 -2.06 1.52", "C 3.55 1.71 1.71", "C 0.69 0.66 4.21", "C 0.69 4.21 0.66", "C -3.78 1.54 1.54", "C 4.25 0.68 0.68", "C -2.00 3.33 -2.03", "C -2.00 -2.03 3.33", "C 1.56 -3.83 1.53", "C 1.56 1.53 -3.83", "C 3.35 -2.04 -2.04", "C -2.89 2.43 2.43", "C -1.10 -1.13 4.21", "C -1.10 4.21 -1.13"], "highest_saddle": ["Br 0.00 0.00 0.00", "C 1.09 1.09 0.65", "C 1.34 -1.01 -0.72", "C -1.01 1.34 -0.72", "C -0.60 -0.60 1.64", "C 0.23 -1.73 -1.48", "C -1.73 0.23 -1.48", "C 0.86 0.86 1.93", "C -1.65 -1.65 0.38", "C 2.03 0.11 -1.46", "C 0.11 2.03 -1.46", "C -0.72 -0.72 -2.29", "C -1.68 2.01 0.40", "C 2.01 -1.68 0.40", "C -2.52 -0.71 -0.49", "C -0.71 -2.52 -0.49", "C 1.04 1.04 -2.29", "C -1.62 0.22 2.30", "C 0.22 -1.62 2.30", "C 2.01 2.01 0.19", "C 1.07 -2.51 1.31", "C -2.51 1.07 1.31", "C 0.09 1.96 2.43", "C 1.96 0.09 2.43", "C 1.06 2.90 -0.57", "C 2.90 1.06 -0.57", "C 0.16 0.16 -3.18", "C 2.81 -0.71 1.33", "C -0.71 2.81 1.33", "C -3.40 0.17 0.42", "C 0.17 -3.40 0.42", "C 1.10 -0.81 3.25", "C -0.81 1.10 3.25", "C 1.08 -2.58 -2.33", "C -2.58 1.08 -2.33", "C 0.18 3.71 0.41", "C 3.71 0.18 0.41", "C -2.51 -2.51 1.29", "C 2.88 -0.75 -2.33", "C -0.75 2.88 -2.33", "C 2.89 -2.56 -0.47", "C -2.56 2.89 -0.47", "C -1.62 -1.62 -3.16", "C -3.41 -1.61 -1.38", "C -1.61 -3.41 -1.38", "C -0.72 -2.52 3.11", "C -2.52 -0.72 3.11", "C 0.15 0.15 4.08", "C 1.96 -1.65 -3.19", "C -1.65 1.96 -3.19", "C 2.81 2.81 1.27", "C 1.96 -3.43 -1.38", "C -3.43 1.96 -1.38", "C 1.94 1.94 -3.17", "C -2.50 -2.50 -2.26", "C -0.74 1.06 -4.06", "C 1.06 -0.74 -4.06", "C 3.75 -1.64 -1.38", "C -1.64 3.75 -1.38", "C -3.39 -1.61 2.19", "C -1.61 -3.39 2.19", "C 2.86 1.03 3.17", "C 1.03 2.86 3.17", "C -4.29 1.06 -0.48", "C 1.06 -4.29 -0.48", "C 1.94 3.77 -1.43", "C 3.77 1.94 -1.43", "C 1.95 -3.40 2.20", "C -3.40 1.95 2.20"]}, "notes_on_the_results": {"doubts": ["r²SCAN's barrier changed by +0.36 eV from the smaller supercell to the larger, so it may not be converged in the cell's size."]}, "warnings_in_any_run_including_those_set_aside": {"cutoff_below_recommended": "The cutoff of 420 eV is below the recommended 500 eV.", "neb_end_point": "The last end point has a residual force of 0.223 eV/Å, so the barrier from this end point is underestimated.", "barrier_in_doubt": "The path is highest at an end point, so it has no barrier, to the accuracy of force_tolerance.", "lost_moment": "An atom or the cell lost its initial magnetic moment."}, "run_times": ["a first look at one charge, with several r²SCAN relaxations side by side, in our DFT code (129 atoms): 76 s on 16 vCPUs (AMD EPYC).", "a stretch of the search, which is many r²SCAN relaxations and elastic bands, in our DFT code, 5 runs (129 to 433 atoms): 410 to 7,822 s each on 16 vCPUs (AMD EPYC).", "r²SCAN single point, in our DFT code, 2 runs (129 atoms): 14 to 17 s each on 16 vCPUs (AMD EPYC).", "r²SCAN single point, at the higher cutoff and on the finer mesh, in our DFT code, 6 runs (433 atoms): 43 to 71 s each on 16 vCPUs (AMD EPYC).", "relaxations in r²SCAN and then in HSE06, in our DFT code (129 atoms): 63 s on 16 vCPUs (AMD EPYC).", "elastic bands in r²SCAN and then in HSE06, with their ends' relaxations, in our DFT code, 5 runs (129 atoms): 290 to 527 s each on 16 vCPUs (AMD EPYC).", "HSE06 single point, in our DFT code (129 atoms): 41 s on 16 vCPUs (AMD EPYC).", "r²SCAN single points that test a closed shell against spin-polarised states, in our DFT code (433 atoms): 250 s on 16 vCPUs (AMD EPYC).", "r²SCAN and HSE06 single points that test a closed shell against spin-polarised states, in our DFT code, 2 runs (129 atoms): 208 to 243 s each on 16 vCPUs (AMD EPYC)."]}